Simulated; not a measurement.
{"material": "P6₃/mmc Cr₂AlC(10-10) on C2/m CuAl(11-2)", "family": "joints between two conductors", "design": {"substrate": "CuAl", "film": "Cr2AlC", "fit": 1}, "method": "One abrupt interface between two stoichiometric slabs in vacuum, at 0 K, with the film strained to the substrate. Indices are on the axes of each space group's standard setting. Each crystal was relaxed beforehand in r²SCAN+rVV10 in VASP. The learned potential PET-MAD ranked its faces and endings, and with D3 chose the arrangement, and but for magnetic metals and some other magnets set the film's thinning and inner displacements and each slab's far face, which DFT holds as they are. r²SCAN+rVV10 in our DFT code (PAW, 480 eV, dipole correction) relaxed up to 6 Å on each side of the interface, and the same atoms of each slab alone, for up to three pairs of endings. The values are those of the pair with the highest work of separation less the cost of its two cuts, which is the potential's less what the bare slabs gain in DFT.", "check_against_measurements": {"summary": "The works were compared with published values for 30 pairs. The 6 pairs of solid elements, whose values rest on estimated surface energies, were 0.27 J/m² off (root mean square), but the 24 of a metal on a carbide, nitride or boride, mostly measured as liquid drops and then raised by 28% (the median by which the solid metals' calculated surface energies exceed their liquids' measured surface tensions), were 1.3 J/m² too high on average, and their differences hardly beat predicting none (1.15 against 1.26 J/m²). The work functions of 41 faces, nearly all of elements, were 0.31 eV off, and 0.11 eV too low on average. Works between other compounds, and the distance, are unchecked. About a fifth of the library was added after this comparison: most of its magnets, ordered alloys and semimetals, every crystal of over 24 atoms, and those with Pr, Nd or a noble gas.", "properties": {"work of separation": {"bar": "missed, with an error in a change of 1.18 J/m², against a bar of 0.45 and 1.44 for predicting no change", "least_change_taken_as_resolved": "1.45 J/m²"}, "contact potential": {"bar": "missed, with an error in a change of 0.41 eV, against a bar of 0.30 and 0.82 for predicting no change", "least_change_taken_as_resolved": "0.45 eV"}}}, "warnings": ["Cr₂AlC is taken to have no magnetic order, and so has no spin here, whether or not r²SCAN would give it a moment.", "Nothing tests how far the two crystals would react in time, or whether this interface could be grown. Other faces, endings or oxygen contents can give very different values."], "caution": "Some of these results are doubtful; see the notes after them.", "substrate": {"formula": "CuAl", "space_group": "C2/m", "lattice_lengths_A": [11.932, 4.062, 6.834], "face": "(11-2)", "cells_in_the_ending": 1, "outer_planes_before_relaxing": "Cu, Cu at 0.6 Å, CuAl at 1.1 Å, CuAl₂ at 1.7 Å", "on_the_relaxed_bare_face": "each element's outermost atom lies at a depth of 0.0 Å for Cu and 1.1 Å for Al", "bare_work_function_eV": 4.26}, "film": {"formula": "Cr2AlC", "space_group": "P6_3/mmc", "lattice_lengths_A": [2.824, 2.824, 12.603], "face": "(10-10)", "cells_in_the_ending": 1, "outer_planes_before_relaxing": "Al, Cr₂ at 0.8 Å, C₂ at 1.6 Å, Cr₂Al at 2.4 Å", "on_the_relaxed_bare_face": "each element's outermost atom lies at a depth of 0.0 Å for Al, 1.0 Å for Cr and 1.4 Å for C", "note": "The lattice lengths are the unstrained crystal's, and the bare levels the strained film's.", "bare_work_function_eV": 4.44}, "fit": "3 cells of Cr₂AlC(10-10) on 2 of CuAl(11-2), with [1-210] along [132], in 107.6 Å² and 220 atoms; the film is strained by +0.8% and +0.0% in the plane and +0.3% along its normal", "values": {"work_of_separation_J_per_m2": 2.72, "shortest_distance_across_A": 2.02, "contact_potential_eV": 0.18}, "standard_errors": {}, "definitions": {"work_of_separation_J_per_m2": "The energy to part the interface into two relaxed slabs, with the film still strained.", "shortest_distance_across_A": "The shortest distance between an atom of the substrate and one of the film.", "contact_potential_eV": "The film's work function less the substrate's, on the bare faces that join."}, "search": ["the learned potential PET-MAD, with D3's dispersion, relaxed 30 placings of 3 pairs of endings, and has a work of separation of 2.84 J/m² for this one", "CuAl ends, before relaxing and in one cell of its face, in Cu, Cu at 0.6 Å, CuAl at 1.1 Å, CuAl₂ at 1.7 Å", "Cr₂AlC ends, before relaxing and in one cell of its face, in Al, Cr₂ at 0.8 Å, C₂ at 1.6 Å, Cr₂Al at 2.4 Å"], "other_endings": ["in the same DFT with CuAl ending in CuAl, CuAl₂ at 0.6 Å, CuAl at 0.9 Å, CuAl at 1.4 Å, which ranks 0.13 J/m² behind: contact potential +0.03 eV and work of separation 2.44 J/m², with a bare work function of 4.41 eV for CuAl and C–Cu nearest across (its joined cell's furthest atom, of Cu, moved 2.49 Å; less sure, for a rearranged joined cell and the start of a reaction or of mixing)", "in the same DFT with CuAl ending in Cu, CuAl at 0.6 Å, CuAl₂ at 1.1 Å, CuAl at 1.5 Å, which ranks 0.15 J/m² behind: contact potential +0.06 eV and work of separation 2.42 J/m², with a bare work function of 4.38 eV for CuAl and C–Cu nearest across (its joined cell's furthest atom, of Al, moved 2.93 Å; less sure, for a rearranged joined cell and a rearranged bare slab)"], "bonding": "shortest distance across 2.02 Å (C–Cu, the film's atom first); contacts within 1.17 times their covalent radii and 0.7 Å of both atoms' shortest: C–Cu 1.9 per nm² at 2.02–2.11 Å, C–Al 2.8 per nm² at 2.03–2.08 Å, Al–Cu 8.4 per nm² at 2.33–2.83 Å, Cr–Al 13.0 per nm² at 2.42–2.95 Å, Cr–Cu 14.9 per nm² at 2.51–3.12 Å, Al–Al 2.8 per nm² at 2.52–2.68 Å", "structure": {"cell_A": [[0.01, 8.536, 0.0], [-12.604, 0.0, 0.0], [0.0, 0.0, 38.4]], "symbols": "Al Al Cu Al Cu Al Al Cu Cu Cu Al Al Cu Al Cu Al Al Cu Cu Cu Al Al Cu Al Cu Al Al Cu Cu Cu Al Al Cu Al Cu Al Al Cu Cu Cu Al Al Cu Al Cu Al Al Cu Cu Cu Al Al Cu Al Cu Al Al Cu Cu Cu Al Al Cu Al Cu Al Al Cu Cu Cu Al Al Cu Al Cu Al Al Cu Cu Cu Al Al Cu Al Cu Al Al Cu Cu Cu Al Al Cu Al Cu Al Al Cu Cu Cu Al Cr Cr C C Cr Cr Al Cr Cr Al C C Cr Cr Al Cr Cr Al C C Cr Cr Al Cr Cr Al C C Cr Cr Al Cr Cr Al C C Cr Cr Al Al Cr Cr C C Cr Cr Al Cr Cr Al C C Cr Cr Al Cr Cr Al C C Cr Cr Al Cr Cr Al C C Cr Cr Al Cr Cr Al C C Cr Cr Al Al Cr Cr C C Cr Cr Al Cr Cr Al C C Cr Cr Al Cr Cr Al C C Cr Cr Al Cr Cr Al C C Cr Cr Al Cr Cr Al C C Cr Cr Al", "substrate_atoms": 100, "positions_from_the_learned_potential_A": [[-5.02, 7.46, 7.27], [-4.77, 3.22, 7.48], [-3.1, 5.82, 7.18], [-2.57, 8.33, 7.07], [-2.44, 2.22, 7.58], [-1.04, 4.3, 7.57], [-0.26, 1.06, 7.88], [-0.98, 6.8, 8.04], [-5.27, 5.37, 8.54], [-3.16, 4.15, 9.12], [-4.08, 1.1, 9.01], [-3.21, 6.62, 9.51], [-1.82, 0.14, 9.65], [-1.48, 2.64, 9.86], [-0.99, 5.14, 10.04], [-5.93, 7.29, 10.08], [-5.15, 3.7, 10.46], [-5.98, 1.23, 10.56], [-3.91, 8.35, 11.14], [-1.88, 6.98, 11.63], [-2.68, 4.46, 11.67], [-1.9, 0.92, 12.05], [-0.54, 3.05, 12.17], [-0.11, 5.56, 12.33], [-5.98, 8.07, 12.5], [-4.63, 1.66, 12.62], [-3.85, 6.66, 13.01], [-4.63, 4.14, 13.04], [-2.62, 2.76, 13.54], [-0.54, 1.33, 14.03], [-1.3, 7.3, 14.17], [-0.56, 3.79, 14.6], [-5.54, 5.93, 14.59], [-5.2, 8.44, 14.88], [-4.68, 2.38, 15.16], [-3.33, 4.55, 15.11], [-2.63, 0.88, 15.17], [-3.35, 7.0, 15.46], [-1.18, 5.67, 16.02], [-5.56, 4.14, 16.82], [-0.3, 1.48, 16.46], [-5.43, 6.63, 16.89], [-4.15, 0.52, 17.0], [-2.55, 2.76, 17.16], [-3.04, 5.24, 17.4], [-0.09, 8.23, 18.79], [-0.65, 5.09, 18.44], [-0.27, 2.45, 18.63], [-7.5, 8.15, 16.85], [-2.01, 7.65, 17.36], [-11.33, 7.46, 7.27], [-11.07, 3.22, 7.48], [-9.41, 5.82, 7.18], [-8.88, 8.33, 7.07], [-8.75, 2.22, 7.58], [-7.34, 4.3, 7.57], [-6.56, 1.06, 7.88], [-7.28, 6.8, 8.04], [-11.57, 5.37, 8.54], [-9.46, 4.15, 9.12], [-10.38, 1.1, 9.01], [-9.51, 6.62, 9.51], [-8.12, 0.14, 9.65], [-7.79, 2.64, 9.86], [-7.29, 5.14, 10.04], [-12.23, 7.29, 10.08], [-11.45, 3.7, 10.46], [-12.28, 1.23, 10.56], [-10.22, 8.35, 11.14], [-8.18, 6.98, 11.63], [-8.98, 4.46, 11.67], [-8.2, 0.92, 12.05], [-6.84, 3.05, 12.17], [-6.41, 5.56, 12.33], [-12.28, 8.07, 12.5], [-10.93, 1.66, 12.62], [-10.15, 6.66, 13.01], [-10.94, 4.14, 13.04], [-8.91, 2.78, 13.61], [-6.91, 1.36, 14.17], [-7.7, 7.42, 14.17], [-6.88, 3.81, 14.68], [-11.78, 5.93, 14.64], [-11.32, 8.51, 14.78], [-11.04, 2.44, 15.03], [-9.63, 4.54, 15.26], [-8.92, 1.33, 15.65], [-9.6, 7.15, 15.6], [-7.58, 5.78, 16.08], [-11.76, 4.13, 16.75], [-6.47, 1.83, 16.96], [-11.76, 6.79, 16.91], [-10.72, 0.6, 17.16], [-10.71, 3.7, 19.07], [-9.71, 5.62, 17.55], [-9.2, 7.8, 18.67], [-8.02, 4.03, 17.63], [-8.75, 1.78, 18.33], [-10.85, 1.16, 19.56], [-11.08, 6.29, 19.43], [-10.89, 4.94, 31.33], [-0.32, 6.36, 30.44], [-8.85, 6.36, 30.44], [-7.65, 4.94, 30.0], [-1.52, 4.94, 30.0], [-2.46, 6.36, 29.05], [-6.72, 6.36, 29.05], [-10.89, 6.37, 28.98], [-0.4, 4.94, 28.26], [-8.78, 4.94, 28.27], [-4.59, 4.94, 28.39], [-7.7, 6.36, 27.45], [-1.48, 6.36, 27.45], [-2.53, 7.78, 26.63], [-6.65, 7.79, 26.63], [-10.89, 7.79, 26.61], [-0.38, 6.36, 25.83], [-8.8, 6.36, 25.83], [-4.59, 6.37, 25.85], [-7.75, 4.94, 25.03], [-1.44, 4.94, 25.03], [-2.51, 6.37, 24.24], [-6.7, 6.35, 24.2], [-10.88, 6.37, 24.17], [-0.35, 4.96, 23.43], [-8.81, 4.92, 23.38], [-4.62, 4.93, 23.49], [-7.76, 6.33, 22.54], [-1.42, 6.39, 22.65], [-2.52, 7.82, 21.88], [-6.68, 7.75, 21.76], [-10.88, 7.8, 21.62], [-0.42, 6.42, 21.01], [-8.77, 6.28, 20.89], [-4.58, 6.36, 21.21], [-7.79, 4.85, 19.98], [-1.46, 4.98, 20.27], [-2.57, 6.41, 19.64], [-6.91, 6.29, 19.04], [-4.72, 4.99, 19.0], [-10.89, 7.79, 31.33], [-0.33, 0.67, 30.44], [-8.86, 0.67, 30.44], [-7.65, 7.78, 30.0], [-1.52, 7.79, 30.0], [-2.46, 0.67, 29.05], [-6.73, 0.67, 29.05], [-10.89, 0.68, 28.98], [-0.4, 7.78, 28.26], [-8.78, 7.79, 28.27], [-4.59, 7.79, 28.39], [-7.71, 0.67, 27.45], [-1.49, 0.67, 27.45], [-2.54, 2.09, 26.63], [-6.65, 2.09, 26.63], [-10.9, 2.1, 26.61], [-0.39, 0.67, 25.83], [-8.81, 0.67, 25.83], [-4.6, 0.68, 25.85], [-7.74, 7.78, 25.03], [-1.44, 7.78, 25.03], [-2.52, 0.68, 24.25], [-6.69, 0.66, 24.22], [-10.88, 0.67, 24.18], [-0.35, 7.8, 23.42], [-8.81, 7.76, 23.39], [-4.61, 7.8, 23.49], [-7.75, 0.64, 22.6], [-1.44, 0.7, 22.66], [-2.51, 2.13, 21.87], [-6.69, 2.06, 21.82], [-10.88, 2.13, 21.79], [-0.41, 0.75, 21.06], [-8.75, 0.62, 20.97], [-4.59, 0.71, 21.11], [-7.71, 7.71, 20.09], [-1.47, 7.87, 20.24], [-2.48, 0.74, 19.39], [-6.63, 0.59, 19.38], [-4.53, 7.74, 18.99], [-10.89, 2.1, 31.33], [-0.33, 3.52, 30.44], [-8.85, 3.52, 30.44], [-7.66, 2.09, 30.0], [-1.53, 2.1, 30.0], [-2.46, 3.52, 29.05], [-6.73, 3.52, 29.05], [-10.89, 3.52, 28.98], [-0.41, 2.09, 28.26], [-8.78, 2.1, 28.27], [-4.6, 2.1, 28.39], [-7.71, 3.52, 27.45], [-1.48, 3.52, 27.45], [-2.54, 4.94, 26.63], [-6.65, 4.94, 26.63], [-10.89, 4.94, 26.61], [-0.38, 3.52, 25.83], [-8.81, 3.51, 25.83], [-4.59, 3.52, 25.85], [-7.75, 2.09, 25.03], [-1.45, 2.09, 25.03], [-2.51, 3.52, 24.24], [-6.7, 3.51, 24.21], [-10.88, 3.53, 24.2], [-0.36, 2.11, 23.44], [-8.81, 2.08, 23.4], [-4.61, 2.09, 23.49], [-7.77, 3.5, 22.56], [-1.41, 3.53, 22.64], [-2.51, 4.96, 21.9], [-6.71, 4.89, 21.71], [-10.87, 4.95, 21.68], [-0.37, 3.56, 21.01], [-8.79, 3.44, 20.9], [-4.6, 3.49, 21.15], [-7.72, 1.98, 20.13], [-1.48, 2.14, 20.21], [-2.57, 3.58, 19.56], [-6.62, 3.36, 19.45], [-4.56, 2.14, 18.79]], "relaxed_positions_A": [[-5.02, 7.46, 7.27], [-4.77, 3.22, 7.48], [-3.1, 5.82, 7.18], [-2.57, 8.33, 7.07], [-2.44, 2.22, 7.58], [-1.04, 4.3, 7.57], [-0.26, 1.06, 7.88], [-0.98, 6.8, 8.04], [-5.27, 5.37, 8.54], [-3.16, 4.15, 9.12], [-4.08, 1.1, 9.01], [-3.21, 6.62, 9.51], [-1.82, 0.14, 9.65], [-1.48, 2.64, 9.86], [-0.99, 5.14, 10.04], [-5.93, 7.29, 10.08], [-5.15, 3.7, 10.46], [-5.98, 1.23, 10.56], [-3.91, 8.35, 11.14], [-1.88, 6.98, 11.63], [-2.68, 4.46, 11.67], [-1.9, 0.92, 12.05], [-0.54, 3.05, 12.17], [-0.11, 5.56, 12.33], [-5.98, 8.07, 12.5], [-4.63, 1.66, 12.62], [-3.85, 6.66, 13.01], [-4.63, 4.14, 13.04], [-2.63, 2.75, 13.57], [-0.56, 1.33, 14.06], [-1.33, 7.31, 14.18], [-0.57, 3.82, 14.59], [-5.56, 5.89, 14.64], [-5.18, 8.43, 14.89], [-4.67, 2.36, 15.21], [-3.34, 4.52, 15.17], [-2.59, 0.87, 15.32], [-3.36, 6.97, 15.52], [-1.21, 5.68, 16.06], [-5.6, 4.17, 16.91], [-0.23, 1.59, 16.5], [-5.48, 6.67, 16.94], [-4.22, 0.48, 17.1], [-2.56, 2.67, 17.28], [-3.06, 5.16, 17.48], [-0.1, 8.23, 18.84], [-0.68, 5.01, 18.5], [-0.25, 2.4, 18.73], [-7.59, 8.12, 16.96], [-2.14, 7.57, 17.52], [-11.33, 7.46, 7.27], [-11.07, 3.22, 7.48], [-9.41, 5.82, 7.18], [-8.88, 8.33, 7.07], [-8.75, 2.22, 7.58], [-7.34, 4.3, 7.57], [-6.56, 1.06, 7.88], [-7.28, 6.8, 8.04], [-11.57, 5.37, 8.54], [-9.46, 4.15, 9.12], [-10.38, 1.1, 9.01], [-9.51, 6.62, 9.51], [-8.12, 0.14, 9.65], [-7.79, 2.64, 9.86], [-7.29, 5.14, 10.04], [-12.23, 7.29, 10.08], [-11.45, 3.7, 10.46], [-12.28, 1.23, 10.56], [-10.22, 8.35, 11.14], [-8.18, 6.98, 11.63], [-8.98, 4.46, 11.67], [-8.2, 0.92, 12.05], [-6.84, 3.05, 12.17], [-6.41, 5.56, 12.33], [-12.28, 8.07, 12.5], [-10.93, 1.66, 12.62], [-10.15, 6.66, 13.01], [-10.94, 4.14, 13.04], [-8.91, 2.78, 13.63], [-6.92, 1.37, 14.21], [-7.7, 7.44, 14.23], [-6.9, 3.79, 14.74], [-11.81, 5.96, 14.67], [-11.32, 8.53, 14.84], [-11.03, 2.48, 15.01], [-9.64, 4.56, 15.29], [-8.92, 1.35, 15.73], [-9.63, 7.11, 15.62], [-7.61, 5.75, 16.16], [-11.78, 4.15, 16.75], [-6.47, 1.82, 17.02], [-11.77, 6.77, 16.99], [-10.72, 0.56, 17.23], [-10.68, 3.67, 19.09], [-9.7, 5.63, 17.61], [-9.24, 7.75, 18.82], [-8.06, 4.0, 17.78], [-8.71, 1.7, 18.39], [-10.83, 1.14, 19.66], [-11.1, 6.21, 19.51], [-10.87, 4.86, 31.47], [-0.31, 6.29, 30.59], [-8.83, 6.28, 30.59], [-7.64, 4.86, 30.14], [-1.51, 4.86, 30.14], [-2.44, 6.29, 29.2], [-6.71, 6.28, 29.19], [-10.87, 6.29, 29.12], [-0.39, 4.86, 28.4], [-8.76, 4.87, 28.41], [-4.58, 4.87, 28.54], [-7.69, 6.29, 27.59], [-1.46, 6.28, 27.59], [-2.52, 7.7, 26.77], [-6.63, 7.71, 26.77], [-10.87, 7.71, 26.75], [-0.36, 6.29, 25.97], [-8.79, 6.28, 25.97], [-4.57, 6.29, 26.0], [-7.73, 4.86, 25.18], [-1.43, 4.86, 25.18], [-2.49, 6.29, 24.36], [-6.69, 6.28, 24.33], [-10.87, 6.29, 24.29], [-0.33, 4.87, 23.57], [-8.79, 4.84, 23.51], [-4.6, 4.84, 23.62], [-7.75, 6.26, 22.66], [-1.39, 6.3, 22.77], [-2.48, 7.75, 22.0], [-6.67, 7.67, 21.88], [-10.86, 7.73, 21.66], [-0.41, 6.31, 21.12], [-8.75, 6.22, 21.01], [-4.56, 6.28, 21.35], [-7.79, 4.78, 20.09], [-1.46, 4.88, 20.37], [-2.59, 6.29, 19.77], [-6.98, 6.18, 19.03], [-4.73, 4.98, 19.1], [-10.87, 7.71, 31.47], [-0.31, 0.59, 30.59], [-8.84, 0.59, 30.59], [-7.63, 7.71, 30.14], [-1.5, 7.71, 30.14], [-2.45, 0.59, 29.2], [-6.71, 0.59, 29.19], [-10.88, 0.6, 29.12], [-0.38, 7.71, 28.4], [-8.76, 7.71, 28.41], [-4.57, 7.71, 28.54], [-7.69, 0.6, 27.59], [-1.47, 0.59, 27.59], [-2.52, 2.01, 26.77], [-6.64, 2.02, 26.77], [-10.88, 2.02, 26.75], [-0.37, 0.59, 25.97], [-8.79, 0.59, 25.97], [-4.58, 0.6, 26.0], [-7.72, 7.71, 25.18], [-1.42, 7.71, 25.18], [-2.49, 0.6, 24.38], [-6.69, 0.58, 24.35], [-10.87, 0.58, 24.31], [-0.33, 7.72, 23.56], [-8.8, 7.69, 23.51], [-4.59, 7.73, 23.62], [-7.74, 0.57, 22.71], [-1.42, 0.62, 22.78], [-2.5, 2.04, 21.99], [-6.67, 1.99, 21.93], [-10.87, 2.03, 21.91], [-0.41, 0.66, 21.16], [-8.71, 0.55, 21.06], [-4.58, 0.6, 21.21], [-7.67, 7.62, 20.18], [-1.46, 7.75, 20.34], [-2.52, 0.64, 19.56], [-6.59, 0.49, 19.45], [-4.51, 7.61, 19.07], [-10.88, 2.02, 31.47], [-0.31, 3.44, 30.59], [-8.84, 3.44, 30.59], [-7.64, 2.02, 30.14], [-1.51, 2.02, 30.14], [-2.44, 3.44, 29.2], [-6.71, 3.44, 29.19], [-10.87, 3.44, 29.12], [-0.39, 2.02, 28.4], [-8.77, 2.02, 28.41], [-4.58, 2.02, 28.54], [-7.69, 3.44, 27.59], [-1.47, 3.44, 27.59], [-2.52, 4.86, 26.77], [-6.63, 4.86, 26.77], [-10.88, 4.86, 26.75], [-0.37, 3.44, 25.97], [-8.79, 3.44, 25.97], [-4.58, 3.44, 26.0], [-7.73, 2.02, 25.18], [-1.43, 2.02, 25.18], [-2.49, 3.44, 24.37], [-6.69, 3.43, 24.33], [-10.86, 3.44, 24.33], [-0.34, 2.03, 23.57], [-8.79, 2.0, 23.54], [-4.59, 2.01, 23.62], [-7.76, 3.42, 22.69], [-1.4, 3.44, 22.77], [-2.47, 4.86, 22.02], [-6.7, 4.81, 21.82], [-10.86, 4.88, 21.77], [-0.38, 3.46, 21.13], [-8.77, 3.36, 21.01], [-4.59, 3.43, 21.28], [-7.67, 1.92, 20.22], [-1.47, 2.07, 20.31], [-2.6, 3.5, 19.67], [-6.58, 3.31, 19.57], [-4.56, 2.07, 18.89]], "largest_force_eV_per_A": 0.071}, "notes_on_the_results": {"warnings": ["The joined cell has rearranged, moving an atom of Cu in CuAl by 2.8 Å, and another search could end elsewhere."]}, "run_times": ["structure search with the learned potential PET-MAD and D3 (220 atoms): 769 s on 16 vCPUs (AMD EPYC).", "r²SCAN+rVV10 relaxation of a slab in our DFT code, 7 runs (100 to 220 atoms): 83 to 1,453 s each on 16 vCPUs (AMD EPYC, Intel Xeon).", "r²SCAN+rVV10 single point of a slab in our DFT code, 7 runs (100 to 220 atoms): 80 to 850 s each on 16 vCPUs (AMD EPYC, Intel Xeon)."]}